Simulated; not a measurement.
{"formula": "Ce2ThO6", "space_group": "I4/mmm", "property": "band gap", "method": {"name": "HSE06, without phonons or spin–orbit coupling, but for the values that name the coupling", "program": "dft", "known_error": "In our three tests on gaps that end in an empty f level, HSE06 without spin–orbit coupling lay 0 to 1.1 eV above the measured optical gap."}, "notes": ["HSE06's band edges were sought on its k-mesh, at points where the ground state's bands lie at or near their edges, and where its own levels pointed to a narrower gap. So a place that symmetry doesn't fix is usually taken from those bands, and is only rough.", "The change that spin–orbit coupling makes to the gap is from HSE06 made self-consistent with it.", "Coordinates of k are in the reciprocal axes of the conventional cell."], "structure": {"cell": {"a": 3.886, "c": 16.48}, "sites": [["Ce", "4e", 0, 0, 0.3319], ["Th", "2a", 0, 0, 0], ["O", "4d", 0, 0.5, 0.25], ["O", "8g", 0, 0.5, 0.0855]], "relaxed_in": "r²SCAN", "starting_structure": "a calculated one from the Alexandria database"}, "values": {"band_gap_eV": 3.47, "gap_type": "indirect, but nearly direct", "valence_top_at": "near k = (0.27, 0.27, 0.08)", "conduction_bottom_at": "zone-boundary point k = (0.5, 0.5, 0)", "least_direct_gap_eV": 3.49, "least_direct_gap_at": "near k = (0.52, 0, 0)", "band_gap_with_spin_orbit_eV": 3.29, "gap_type_with_spin_orbit": "indirect", "least_direct_gap_with_spin_orbit_eV": 3.36}, "ground_state": {"method": "r²SCAN", "program": "dft", "energy_above_hull_meV_per_atom": 8, "band_gap_eV": 2.13, "band_gap_with_spin_orbit_eV": 1.97, "magnetic_order": "none"}, "run_times": {"this_property": ["HSE06 single point with band energies, 2 runs (9 atoms): 27 s (25 k-points, bands at 5 k-points) and 82 s (72 k-points, bands at 4 k-points) on 16 vCPUs (Intel Xeon).", "HSE06+SOC single point with band energies (9 atoms, 25 k-points, bands at 5 k-points): 2.5 min on 16 vCPUs (Intel Xeon).", "Together these used 69 vCPU-minutes."]}}